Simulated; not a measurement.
{"formula": "Ga3Sn4", "space_group": "C2/m", "property": "electric field gradients and quadrupole couplings", "method": {"name": "r²SCAN", "program": "dft", "known_error": "In our tests on 74 crystals, 83 quadrupole couplings of various elements lay typically 10% from the measured ones, and within 25% four times in five, though small ones can be far off."}, "notes": ["The gradients are for atoms at rest. Vzz is the tensor's principal value of largest size. A coupling is the size of eQVzz/h, for the isotope's tabulated quadrupole moment Q (Stone, IAEA, INDC(NDS)-0833, 2021). A site's number counts its element's sites in the structure's order.", "Spin–orbit coupling is left out, which can move the gradients at and beside Sn. In our tests it moved some heavy elements' by next to nothing, and Bi's in Bi₂Se₃ by over half.", "The remaining notes are on the crystal's structure and ground state.", "r²SCAN puts grey tin, the reference for Sn, about 0.1 eV per atom too far below white tin, the metal (against the real difference in Mehl et al., arXiv:2010.07168). So a metal's formation energy can be about 0.1 eV too high for each Sn atom, as our fit to measured intermetallics also finds, with a wide scatter. That changes its energy above the hull only where elemental Sn is a competing phase."], "caution": "Some of these results are doubtful; see the notes after them.", "structure": {"cell": {"a": 7.113, "b": 4.105, "c": 11.816, "beta": 101.84}, "sites": [["Ga", "2a", 0, 0, 0], ["Ga", "4i", 0.1495, 0, 0.4481], ["Sn", "4i", 0.2878, 0, 0.8628], ["Sn", "4i", 0.436, 0, 0.307]], "relaxed_in": "r²SCAN", "starting_structure": "a calculated one from the Alexandria database"}, "values": {"sites": {"Ga1": {"Vzz_1e21_V_per_m2": -0.37, "asymmetry": 0.68, "Vzz_axis": "at 52° to its shortest bond (to Sn)", "isotope": "69Ga", "quadrupole_coupling_size_MHz": 1.54, "highest_NQR_line_MHz": 0.827}, "Ga2": {"Vzz_1e21_V_per_m2": 3.06, "asymmetry": 0.08, "Vzz_axis": "at 64° to its shortest bond (to Ga)", "isotope": "69Ga", "quadrupole_coupling_size_MHz": 12.7, "highest_NQR_line_MHz": 6.34}, "Sn1": {"Vzz_1e21_V_per_m2": -1.14, "asymmetry": 0.16}, "Sn2": {"Vzz_1e21_V_per_m2": null}}}, "ground_state": {"method": "r²SCAN", "program": "dft", "energy_above_hull_meV_per_atom": 147, "magnetic_order": "none"}, "notes_on_the_results": {"notes": ["In 10²¹ V/m², Vzz comes out as +0.42 (asymmetry 0.41) at Sn2. That isn't given as a value, since it changes much with the k-points.", "At Ga1, a coarser mesh of k-points changes the gradient by 23%.", "By Löwdin's projections, Ga1's p orbital along the axis of Vzz holds 0.70 electrons, and the two across it 0.68 each on average; Ga2's p orbital along the axis of Vzz holds 0.63 electrons, and the two across it 0.68 each on average. These counts move charge from anions to cations, so they compare only between sites with like neighbours, and to about 0.03 electron. In our tests an imbalance of under 0.2 electron followed the gradient poorly.", "At Sn1, a coarser mesh of k-points may change the gradient by up to a quarter, or by 0.04 × 10²¹ V/m² where it is small.", "The remaining notes are on the crystal's structure and ground state.", "The crystal's structure is within 0.1 Å of space group R-3m."]}, "run_times": {"this_property": ["r²SCAN single point with electric field gradients, 2 runs (7 atoms): 22 s (1,215 k-points) and 39 s (2,400 k-points) on 16 vCPUs (Intel Xeon).", "r²SCAN single point (7 atoms, 576 k-points): 24 s on 16 vCPUs (Intel Xeon).", "Together these used 23 vCPU-minutes."]}}